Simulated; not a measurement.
{"formula": "Na4MnIn3Se8", "space_group": "R-3m", "property": "relaxed structure and formation energy", "method": {"name": "r²SCAN", "program": "dft", "known_error": "On magnetic metals in our tests, it missed measured formation enthalpies by 0.08 eV per atom and volumes by 2% on average. Its competing phases and elements may have used any of our builds. Put on one zero, their energies agreed within 0.13 meV per atom in nine of ten, but about one magnetic run in fifty ended in another state."}, "notes": ["A learned potential took the relaxation's first steps, and DFT finished it. No distortion of lower symmetry was looked for, except any that an order of spins or orbitals brings, so the crystal may be unstable against one.", "The hull is built from a list of measured and predicted phases of these elements, in the same method. Most of those were relaxed by a learned potential and then loosely by DFT, which in a few left the potential's cell as it was.", "In our tests the cohesive energies of 22 transition metals missed by 0.4 eV per atom on average, and a compound carries its elements' errors in proportion.", "The states at the Fermi level are averaged over about 0.1 eV.", "A label such as Na1 counts that element's sites, in the structure's order.", "Our list of phases has no other structure of this formula, so none was compared.", "Without a U, r²SCAN can turn an insulating sulfide or selenide with moments into a metal, as r²SCAN did GaV₄S₈ in our tests, though most such metals had no gap in HSE06 either.", "r²SCAN can give a metal moments that are too large, or that the real one lacks, and can choose the wrong order."], "caution": "Some of these results are doubtful; see the notes after them.", "values": {"formation_energy_eV_per_atom": -0.998, "energy_above_hull_meV_per_atom": 13, "cohesive_energy_eV_per_atom": 3.18, "band_gap_eV": 0.0, "states_at_fermi_level_per_eV_per_atom": 0.13, "unenhanced_sommerfeld_coefficient_mJ_per_K2_per_mol_of_atoms": 0.32, "density_g_per_cm3": 4.96, "volume_Å3_per_atom": 23.49, "magnetic_order": "ferromagnetic", "kind_of_order_is_decided_in_this_method": true, "net_moment_μB_per_formula_unit": 4.0, "dimensions_of_bonding": 3, "is_polar": false, "nearest_neighbours_Å": {"Mn–Se": 2.67, "In–Se": 2.76, "Na–Se": 2.99}, "neighbours": {"Na1": "6 Se at 3.07 Å [NaSe₆ octahedron, angles 83 to 97°]", "Na2": "6 Se at 2.99 Å [NaSe₆ octahedron, angles 80 to 100°]", "Mn": "6 Se at 2.67 Å [MnSe₆ octahedron]", "In": "6 Se at 2.76 Å [InSe₆ octahedron, angles 85 to 95°]", "Se1": "3 In at 2.76 Å and 3 Na at 2.99 Å", "Se2": "1 Mn at 2.67 Å, 2 In at 2.76 Å and 3 Na (2 at 2.99 and 1 at 3.07 Å)"}, "shortest_distances_of_other_pairs_Å": {"Na–Na": 3.95, "Mn–In": 3.95, "In–In": 3.95}, "lowest_mixture_of_other_formulas": [{"formula": "NaInSe2", "space_group": "R-3m", "share_of_atoms": 0.75, "formation_energy_eV_per_atom": -1.011, "structure_is_from": "the Materials Project"}, {"formula": "NaMnSe2", "space_group": "R-3m", "share_of_atoms": 0.25, "formation_energy_eV_per_atom": -1.007, "structure_is_by_analogy": true}], "energy_above_that_mixture_meV_per_atom": 13}, "structure": {"cell": {"a": 7.902, "c": 20.849}, "sites": [["Na", "3a", 0, 0, 0], ["Na", "9e", 0.5, 0, 0], ["Mn", "3b", 0, 0, 0.5], ["In", "9d", 0.5, 0, 0.5], ["Se", "6c", 0, 0, 0.2409], ["Se", "18h", 0.1616, 0.8384, 0.5722]], "relaxed_in": "r²SCAN", "before_relaxation": {"source": "a calculated one from the Alexandria database", "space_group": "R-3m", "cell": {"a": 7.958, "c": 21.082}, "sites": [["Na", "3a", 0, 0, 0], ["Na", "9e", 0.5, 0, 0], ["Mn", "3b", 0, 0, 0.5], ["In", "9d", 0.5, 0, 0.5], ["Se", "6c", 0, 0, 0.2407], ["Se", "18h", 0.1596, 0.8404, 0.5715]]}}, "notes_on_the_results": {"notes": ["Through its 6 Se, Na1 shares edges with 6 Na and 6 In, and corners with 6 Mn. Through its 6 Se, Na2 shares edges with 6 Na, 2 Mn and 4 In, and corners with 6 In. Through its 6 Se, Mn shares edges with 6 Na and 6 In, and corners with 6 Na. Through its 6 Se, In shares edges with 6 Na, 2 Mn and 4 In, and corners with 6 Na.", "The formation energy is relative to bcc Na, antiferromagnetic δ-Mn (lower in r²SCAN than its usual form), tetragonal In and trigonal Se.", "The Mn ions lie on a symmetry axis and, by a rough count from the net moment, may have their d level partly filled. Uniform strains that split it led to no clearly lower state, but no run started from a Jahn–Teller distortion that alternates from ion to ion. So r²SCAN could have missed a gap that needs such a distortion, or an order of the orbitals or charges.", "Its Fermi level lies about 0.3 eV below a gap of about 0.5 eV, with 1 hole between them for every 16 atoms."]}, "run_times": {"relaxation_and_ground_state": ["The learned potential PET-OMat, first guess at the structure, which DFT may not use (16 atoms): 10 s on 4 vCPUs (AMD EPYC).", "r²SCAN single point, 2 runs (16 atoms, spin-polarised): 17 s (4×4×4 k-mesh, light settings) and 20 s (3×3×3 k-mesh) on 4 vCPUs (Intel Xeon).", "r²SCAN single point, 12 runs (spin-polarised): from 8 s (16 atoms, 5×5×5 k-mesh, light settings) to 2.5 min (64 atoms, 64 k-points, light settings) on 16 vCPUs, summing to 7.4 min.", "r²SCAN relaxation (16 atoms, 5×5×5 k-mesh, spin-polarised, 5 steps): 28 s on 16 vCPUs (Intel Xeon).", "r²SCAN single point with band energies, 3 runs (16 atoms, 784 k-points, spin-polarised): from 30 s (bands at 11 k-points) to 69 s (bands at 90 k-points) on 16 vCPUs (Intel Xeon), summing to 2.5 min.", "Together these used 2.8 vCPU-hours."]}}